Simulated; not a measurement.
{"material": "amorphous Sb₁₀Te₉₀", "family": "selector and phase-change alloys", "design": {"base": "Te", "second": "Sb", "second_percent": 10, "third": null, "third_percent": 0, "fourth": null, "fourth_percent": 0}, "nominal_atomic_percent": {"Sb": 10.0, "Te": 90.0}, "method": "One cell of this glass. A learned potential (a NEP) made a melt of about 100 atoms at 1400 K. The DFT code then cooled it on r²SCAN+rVV10's own forces, from 1200 to 300 K at 14 K/ps under 0.3 GPa, at Γ, with large-core PAW datasets, a cutoff of 300 eV, a smearing of 0.15 eV, steps of 12 fs and a loose convergence of the electrons. It then relaxed the atoms and the volume at 0 K, with its usual datasets. One cell's values scatter about the glass's. The load was chosen to bring six trial glasses near their measured densities when a learned potential cooled them. So fast a quench leaves more disorder than a real glass has, and the composition may really crystallise or unmix. The DFT code calculated the cells in r²SCAN+rVV10 at Γ, without spin. A cell counts as relaxed if no force is over 0.15 eV/Å. A learned potential proposes how the ions follow a strain or a field, and directions in which it slides are pinned. That can leave one cell's modulus a fifth too high. The moduli are Voigt's averages, an upper bound. Neighbours are counted within 0.4 Å of the sum of their covalent radii but not across four-membered rings, and their means are over the atoms. The mean bond length averages each kind of bond's median. The formation energy is from the elements' crystals, in the same build and at the same cutoff but on their own k-meshes, with no correction. The electrons' responses are plain r²SCAN's. ε∞ and the Born charges are by perturbation theory, on a shifted 2×2×2 mesh. The spectrum is the DFT code's, of independent electrons on a 2×2×2 mesh, with the empty bands raised by HSE06's shift. Tauc's line is fitted where α is 100,000 to 400,000 per cm. The index is at 1550 nm, from that spectrum alone. The index leaves out the defects' absorption, below the Tauc gap or under 0.25 eV in r²SCAN. From that cut up to the foot of the range of Tauc's fit, or to 0.2 eV above the cut if that is higher, ε₂ is capped by a curve of Tauc's form, (1 − cut/E)², which is scaled to meet the spectrum there, so that ε₂ falls to zero with no step. That shape is a choice. The cut, and the share of ε₂ that the cap keeps, are the whole glass's. A nearly gapless cell's index can be a fifth from the others'. In plain r²SCAN this cell's gap is 0.54 eV at Γ, but 0.35 eV on the spectrum's mesh, so a gap at Γ overstates its band gap.", "check_against_measurements": "None of these values has been checked against measurements.", "atoms_in_the_cell": {"Sb": 10, "Te": 90}, "density_g_per_cm3": 5.638, "youngs_modulus_gpa": null, "mean_coordination": 2.3, "mean_bond_length_angstrom": 2.837, "formation_energy_ev_per_atom": 0.093, "static_dielectric_constant": 36.928, "refractive_index": 4.793, "tauc_gap_ev": 0.672, "bulk_modulus_gpa": null, "shear_modulus_gpa": null, "electronic_dielectric_constant": 18.705, "hse06_gap_between_levels_at_gamma_ev": 0.844, "failures": [], "structure_relaxed_by_dft": {"cubic_cell_side_angstrom": 15.524, "positions_angstrom": {"Sb": [[8.699, 11.251, 6.98], [8.449, 12.063, 11.001], [8.147, 7.433, 4.61], [9.548, 1.373, 14.317], [5.079, 12.782, 8.433], [11.832, 5.839, 2.61], [6.344, 12.535, 2.49], [1.944, 1.284, 12.361], [2.331, 9.945, 7.556], [5.164, 3.31, 3.895]], "Te": [[15.386, 2.717, 11.027], [11.638, 0.176, 6.846], [11.8, 9.835, 1.2], [8.401, 10.877, 1.665], [13.347, 13.078, 1.059], [4.952, 5.21, 6.147], [2.12, 12.122, 4.982], [8.522, 15.389, 12.157], [14.669, 9.909, 7.284], [5.562, 12.228, 11.206], [4.648, 2.523, 15.28], [11.496, 3.965, 0.501], [1.686, 8.046, 9.667], [10.295, 11.283, 3.681], [13.111, 8.554, 14.591], [5.363, 9.294, 11.226], [4.621, 6.485, 10.1], [9.998, 7.726, 1.598], [4.235, 14.357, 13.903], [11.767, 0.207, 11.079], [14.353, 15.479, 7.113], [2.632, 9.52, 11.757], [7.203, 5.649, 10.783], [14.442, 7.575, 5.641], [12.308, 1.691, 1.896], [11.596, 3.788, 10.95], [2.898, 0.454, 0.27], [9.548, 15.257, 1.101], [2.295, 14.377, 6.729], [1.346, 5.539, 4.112], [14.263, 12.228, 9.554], [2.907, 4.039, 2.257], [5.794, 8.412, 0.691], [2.067, 4.669, 6.71], [11.538, 11.048, 9.625], [14.492, 0.092, 10.485], [11.398, 12.132, 6.949], [5.655, 10.894, 14.97], [14.749, 3.993, 7.677], [15.132, 2.066, 1.923], [14.41, 6.896, 1.296], [11.103, 12.574, 13.806], [8.725, 9.702, 9.448], [7.588, 2.364, 11.18], [6.861, 4.806, 2.171], [14.785, 9.203, 3.016], [9.529, 2.972, 9.322], [3.376, 3.908, 9.583], [12.374, 14.041, 3.648], [11.298, 10.114, 12.659], [7.492, 5.509, 13.557], [12.261, 0.683, 13.796], [10.092, 6.68, 13.759], [11.284, 2.965, 6.398], [3.522, 7.871, 4.601], [14.204, 5.046, 14.124], [2.183, 12.271, 9.141], [5.52, 9.844, 5.104], [3.917, 3.3, 12.595], [9.1, 4.754, 3.847], [7.781, 6.556, 7.288], [14.794, 11.03, 11.988], [6.81, 14.818, 0.825], [1.999, 7.431, 15.318], [13.911, 13.188, 13.504], [4.602, 6.705, 14.432], [10.5, 8.633, 5.597], [4.547, 0.16, 3.124], [1.942, 13.038, 13.082], [8.285, 10.71, 13.719], [7.666, 2.024, 5.793], [5.612, 3.033, 7.841], [8.17, 13.495, 4.56], [6.122, 15.264, 5.589], [5.163, 15.458, 9.692], [1.613, 11.389, 15.296], [0.696, 6.64, 13.012], [14.894, 11.872, 5.276], [13.822, 6.502, 8.289], [14.838, 15.273, 4.229], [10.592, 6.423, 7.501], [2.564, 0.756, 9.602], [10.96, 6.494, 11.164], [2.399, 0.99, 4.764], [0.591, 13.198, 1.586], [13.629, 3.691, 5.163], [5.32, 9.636, 7.985], [8.04, 13.664, 8.37], [2.069, 9.511, 2.847], [0.02, 2.676, 14.767]]}}, "notes_on_the_results": {"why_null": "Values of youngs_modulus_gpa, bulk_modulus_gpa and shear_modulus_gpa that aren't known to be sound are left out."}, "run_times": ["melt and quench on a learned NEP in LAMMPS, and an anneal on PET-MAD-S 1.6, of which only 4 hot melts are used here, 6 runs (100 atoms): 947 to 1,187 s each on 4 vCPUs (AMD EPYC).", "r²SCAN+rVV10 dynamics in the DFT code, for one of a quench's four stages, 16 runs (100 atoms): 2,292 to 7,363 s each on 16 vCPUs (AMD EPYC, Intel Xeon).", "r²SCAN+rVV10 relaxation, 4 runs (100 atoms): 169 to 546 s each on 8 vCPUs (Intel Xeon).", "r²SCAN+rVV10 elastic constants in the DFT code, with the ions' moves proposed by the learned potential PET-MAD-S 1.6, 4 runs (100 atoms): 222 to 330 s each on 16 vCPUs (AMD EPYC, Intel Xeon).", "r²SCAN optical spectrum and HSE06 levels in the DFT code, 4 runs (100 atoms): 142 to 359 s each on 16 vCPUs (AMD EPYC, Intel Xeon).", "r²SCAN response to a field in the DFT code, 3 runs (100 atoms): 545 to 1,507 s each on 16 vCPUs (AMD EPYC, Intel Xeon).", "r²SCAN+rVV10 force constants in the DFT code, along moves proposed by the learned potential PET-MAD-S 1.6, 3 runs (100 atoms): 153 to 540 s each on 16 vCPUs (AMD EPYC, Intel Xeon)."]}